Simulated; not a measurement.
{"formula": "FeNi3", "space_group": "Pm-3m", "property": "the elastic constants, and the bulk, shear and Young's moduli", "method": {"name": "small strains, starting from the crystal as relaxed in r²SCAN", "program": "VASP 6.6.1", "run_in": "r²SCAN", "as_run": ["VASP strained the relaxed crystal, in r²SCAN."], "in_general": "The cell is strained slightly along each independent direction, its atoms are relaxed, and the elastic constants are read from the stresses, in the ground state's own method and magnetic order. The moduli are Hill's means for a dense polycrystal at 0 K. They say how a perfect crystal gives at first, and nothing of when it yields or breaks. Our DFT code, VASP or ABINIT gives the forces and stresses, and our own scripts fit the constants to them. Outside our DFT code they also relax the atoms, and they correct VASP's stress for its cutoff."}, "notes": ["VASP strained the relaxed crystal, in r²SCAN."], "structure": {"cell": {"a": 3.512}, "sites": [["Fe", "1a", 0, 0, 0], ["Ni", "3c", 0, 0.5, 0.5]], "relaxed_in": "r²SCAN", "starting_structure": "a measured one from the Crystallography Open Database"}, "values": {"bulk_modulus_in_GPa": 210, "shear_modulus_in_GPa": 104, "Young's_modulus_in_GPa": 269}, "notes_on_the_results": {"notes": ["Elastic constants in GPa (atoms relaxed under strains of about 2%): C₁₁ = 294, C₁₂ = 169, C₄₄ = 147.", "A polycrystal, by Hill's mean: bulk modulus 210 GPa, shear modulus 104 GPa, Young's modulus 269 GPa, Poisson's ratio 0.29."]}, "run_times": {"this_calculation": ["The learned potential PET-OMat, finite-difference Hessian to precondition DFT's relaxation, 3 runs (4 atoms): 1 s each on 4 vCPUs (AMD EPYC), summing to 3 s.", "VASP, r²SCAN relaxation in a fixed cell for the elastic constants, 2 runs (4 atoms, 21×21×21 k-mesh, spin-polarised, 1 step): 24 to 25 min each on 32 vCPUs.", "VASP, r²SCAN relaxation in a fixed cell for the elastic constants (4 atoms, 21×21×21 k-mesh, spin-polarised, 1 step): 5.6 min on 16 vCPUs (AMD EPYC).", "Together these used 28 vCPU-hours."]}}